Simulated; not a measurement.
{"formula": "Ba3SnP3", "space_group": "Pnma", "property": "Mössbauer parameters", "of": {"nucleus": "119Sn"}, "method": {"name": "r²SCAN+rVV10", "program": "dft", "known_error": "In our tests its isomer shifts missed 27 measured ones by 0.12 mm/s on average, and its splittings were typically a quarter off, and too large for tin(II)."}, "notes": ["The parameters are for atoms at rest. Velocities are for the γ ray of 23.87 keV. The splitting has the sign of eQVzz, for the excited level's tabulated quadrupole moment Q of −132 mb (Stone, IAEA, INDC(NDS)-0833, 2021).", "The isomer shift is against CaSnO₃ or SnO₂, from the density at the nucleus by a straight line that is fitted to the measured shifts of 27 sites. How well it ranks similar crystals hasn't been tested.", "Spin–orbit coupling is left out, which can move the gradients at and beside Sn. In our tests it moved some heavy elements' by next to nothing, and Bi's in Bi₂Se₃ by over half."], "caution": "The crystal's structure or ground state is in some doubt; see the notes after the results.", "values": {"sites": {"Sn": {"isomer_shift_mm_per_s": 2.07, "quadrupole_splitting_mm_per_s": 0.85, "Vzz_1e21_V_per_m2": -9.98, "asymmetry": 0.37, "Vzz_axis": "at 40° to its shortest bond (to P)"}}}, "structure": {"cell": {"a": 13.22, "b": 4.849, "c": 13.717}, "sites": [["Ba", "4c", 0.0787, 0.25, 0.1075], ["Ba", "4c", 0.2799, 0.25, 0.2991], ["Ba", "4c", 0.3611, 0.25, 0.9937], ["Sn", "4c", 0.0488, 0.25, 0.6946], ["P", "4c", 0.028, 0.25, 0.3425], ["P", "4c", 0.0888, 0.25, 0.8794], ["P", "4c", 0.2343, 0.25, 0.6244]], "relaxed_in": "r²SCAN+rVV10", "starting_structure": "a calculated one from the Alexandria database"}, "ground_state": {"method": "r²SCAN+rVV10", "program": "dft", "energy_above_hull_meV_per_atom": 38, "magnetic_order": "none"}, "notes_on_the_results": {"notes": ["By Löwdin's projections, Sn's valence shell holds 1.34 s and 2.30 p electrons, of which the p orbital along the axis of Vzz holds 0.84 electrons, and the two across it 0.73 each on average. These counts move charge from anions to cations, so they compare only between sites with like neighbours, and to about 0.03 electron. In our tests an imbalance of under 0.2 electron followed the gradient poorly. In a few test crystals an s electron was worth about +3.6 mm/s of shift, and a p electron −0.4.", "The remaining notes are on the crystal's structure and ground state.", "The crystal lies 38 meV per atom above another structure of this formula, one from the Materials Project in space group P2_1/c."]}, "run_times": {"this_property": ["r²SCAN+rVV10 single point with electric field gradients, 2 runs (28 atoms): 46 s (84 k-points) and 53 s (126 k-points) on 16 vCPUs (Intel Xeon).", "r²SCAN+rVV10 single point (28 atoms, 108 k-points): 22 s on 16 vCPUs (AMD EPYC).", "Together these used 32 vCPU-minutes."]}}